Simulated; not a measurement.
{"formula": "Fe6GaGe", "space_group": "P-6m2", "property": "relaxed structure and formation energy", "method": {"name": "r²SCAN", "program": "dft", "known_error": "On magnetic metals in our tests, it missed measured formation enthalpies by 0.08 eV per atom and volumes by 2% on average. Its competing phases and elements may have used one too. Put on one zero, their energies agreed within 0.13 meV per atom in nine of ten, but about one magnetic run in fifty ended in another state."}, "notes": ["A learned potential took the relaxation's first steps, and DFT finished it. No distortion of lower symmetry was looked for, except any that an order of spins or orbitals brings, so the crystal may be unstable against one.", "The hull is built from a list of measured and predicted phases of these elements, in the same method. Most of those were relaxed by a learned potential and then loosely by DFT, which in a few left the potential's cell as it was.", "In our tests the cohesive energies of 22 transition metals missed by 0.4 eV per atom on average, and a compound carries its elements' errors in proportion.", "The states at the Fermi level are averaged over about 0.1 eV.", "A label such as Fe1 counts that element's sites, in the structure's order.", "The formation energy is relative to ferromagnetic bcc Fe, α-Ga and diamond Ge.", "r²SCAN puts the magnetic metals Cr, Fe and Co too low in energy beside many of their compounds, so one that has been made can seem unstable, most of all where that element is among its competing phases. In our tests, the formation energies of CoSb, Co₂P, Zr₂Co, HfCo₂, FeGe, FeSi and Cr₃Si lay about 0.1 to 0.2 eV per atom above measured ones, but those of Pt's alloys with Cr or Fe (CrPt₃, FePt, FePt₃ and Fe₃Pt) lay about as far below.", "r²SCAN can give a metal moments that are too large, or that the real one lacks, and can choose the wrong order."], "values": {"formation_energy_eV_per_atom": -0.065, "energy_above_hull_meV_per_atom": 37, "cohesive_energy_eV_per_atom": 4.4, "band_gap_eV": 0.0, "states_at_fermi_level_per_eV_per_atom": 0.5, "unenhanced_sommerfeld_coefficient_mJ_per_K2_per_mol_of_atoms": 1.18, "density_g_per_cm3": 8.13, "volume_Å3_per_atom": 12.18, "magnetic_order": "ferromagnetic", "kind_of_order_is_decided_in_this_method": true, "net_moment_μB_per_formula_unit": 15.13, "dimensions_of_bonding": 3, "is_polar": false, "nearest_neighbours_Å": {"Fe–Fe": 2.48, "Fe–Ga": 2.58, "Fe–Ge": 2.58}, "neighbours": {"Fe1": "8 Fe (2 at 2.49, 4 at 2.55 and 2 at 2.68 Å), 2 Ga at 2.58 Å and 2 Ge at 2.62 Å [anticuboctahedron]", "Fe2": "8 Fe (2 at 2.48, 4 at 2.55 and 2 at 2.68 Å), 2 Ge at 2.58 Å and 2 Ga at 2.62 Å [anticuboctahedron]", "Ga": "12 Fe (6 at 2.58 and 6 at 2.62 Å) [anticuboctahedron]", "Ge": "12 Fe (6 at 2.58 and 6 at 2.62 Å) [anticuboctahedron]"}, "shortest_distances_of_other_pairs_Å": {"Ga–Ge": 3.65}, "lowest_mixture_of_other_formulas": [{"formula": "Fe15GaGe4", "space_group": "P4/mmm", "share_of_atoms": 0.625, "formation_energy_eV_per_atom": -0.086, "structure_is_from": "Alexandria"}, {"formula": "Fe3Ga", "space_group": "Pm-3m", "share_of_atoms": 0.375, "formation_energy_eV_per_atom": -0.126, "structure_is_from": "the Materials Project"}], "energy_above_that_mixture_meV_per_atom": 36}, "structure": {"cell": {"a": 5.164, "c": 4.22}, "sites": [["Fe", "3j", 0.5062, 0.4938, 0], ["Fe", "3k", 0.8269, 0.1731, 0.5], ["Ga", "1a", 0, 0, 0], ["Ge", "1d", "1/3", "2/3", 0.5]], "relaxed_in": "r²SCAN", "before_relaxation": {"source": "a calculated one from the Alexandria database", "space_group": "P-6m2", "cell": {"a": 5.153, "c": 4.199}, "sites": [["Fe", "3j", 0.5052, 0.4948, 0], ["Fe", "3k", 0.8275, 0.1725, 0.5], ["Ga", "1a", 0, 0, 0], ["Ge", "1d", "1/3", "2/3", 0.5]]}}, "notes_on_the_results": {"notes": ["The crystal lies 37 meV per atom above another structure of this formula, one built by analogy with a form of Ni₆AlGe, in space group P4/mmm. That structure has a formation energy of −0.102 eV per atom and 12.1 Å³ per atom, and is listed with 8 atoms in its primitive cell. On its own mesh of k-points, that structure's gap is zero in r²SCAN."]}, "run_times": {"relaxation_and_ground_state": ["The learned potential PET-OMat, first guess at the structure, which DFT may not use (8 atoms): 9 s on 4 vCPUs (Intel Xeon).", "r²SCAN single point, 6 runs (8 atoms): from 10 s (640 k-points, light settings) to 31 s (1,200 k-points, spin-polarised) on 4 vCPUs (AMD EPYC), summing to 2.0 min.", "r²SCAN single point, 6 runs (16 atoms, spin-polarised): from 12 s to 28 s (both of those: 320 k-points, light settings) on 16 vCPUs (AMD EPYC), summing to 2.1 min.", "r²SCAN relaxation, 3 runs (spin-polarised): from 16 s (8 atoms, 576 k-points, 6 steps) to 30 s (16 atoms, 180 k-points, 6 steps) on 16 vCPUs (AMD EPYC), summing to 74 s.", "r²SCAN single point (8 atoms, 640 k-points, spin-polarised, light settings): 3.1 min on 4 vCPUs (AMD EPYC).", "r²SCAN single point with band energies (8 atoms, 1,200 k-points, bands at 209 k-points, spin-polarised): 25 s on 16 vCPUs (AMD EPYC).", "Together these used 81 vCPU-minutes."]}}